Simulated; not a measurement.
{"formula": "SrAl2Ge2", "space_group": "P-3m1", "property": "Bader charges", "method": {"name": "r²SCAN, with Bader's analysis of the density", "program": "our DFT code", "known_error": "In our tests on over 100 crystals, our DFT code's and VASP's mean charges of an element differed by 0.01 e in the median, and by about 0.3 e at most, in perchlorates, where our DFT code's match a calculation with all the electrons."}, "notes": ["A Bader charge is not an oxidation state: in a salt it's usually smaller, and in an alloy it also counts how the atoms share the space.", "Our own script averages the atoms' charges, and gives any maximum of the density on a bond between two like atoms of a non-metal or metalloid to those atoms.", "Electrons between the atoms, as in an electride, count as an atom's unless the density has a maximum there."], "caution": "The crystal's structure or ground state is in some doubt; see the notes after the results.", "values": {"mean_charges_e": {"Sr": 1.39, "Al": 1.75, "Ge": -2.44}, "mean_basin_volumes_Å3": {"Sr": 19.7, "Al": 9.6, "Ge": 38.3}}, "structure": {"cell": {"a": 4.226, "c": 7.47}, "sites": [["Sr", "1a", 0, 0, 0], ["Al", "2d", "1/3", "2/3", 0.3763], ["Ge", "2d", "1/3", "2/3", 0.7266]], "relaxed_in": "r²SCAN", "starting_structure": "a calculated one from the Materials Project"}, "ground_state": {"method": "r²SCAN", "program": "our DFT code", "energy_above_hull_meV_per_atom": 0, "magnetic_order": "none"}, "notes_on_the_results": {"notes": ["The remaining notes are on the crystal's structure and ground state.", "Learned potentials relaxed some other structures of this formula and put them higher, and DFT didn't calculate them, so one may still be lower.", "The ground state's bands, in r²SCAN, touch or overlap only slightly, and that functional can close a real gap."]}, "run_times": {"this_property": ["Our DFT code, r²SCAN single point with Bader charges (5 atoms, 972 k-points): 16 s on 4 vCPUs (Intel Xeon)."]}}